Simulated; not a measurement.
{"formula": "NaTc12Br25", "space_group": "P-1", "property": "band gap under pressure", "method": {"name": "r²SCAN+rVV10, from cells of slightly less and more volume with the shape and atoms relaxed, at 0 K", "program": "dft", "known_error": "In our tests of r²SCAN on nine mostly stiff crystals without moments, the gap's dE/d ln V was on average 1.0 eV from the measured one and its dE/dP 7 meV per GPa, though a soft crystal's error per GPa can be many times that."}, "notes": ["Its molecules, chains or layers are only weakly bound to one another, so the modulus, and any slope per GPa, is rough.", "The remaining notes are on the crystal's structure and ground state.", "The gap of a halide in r²SCAN+rVV10 is typically 25 to 35% too narrow, by our tests."], "caution": "Some of these results are doubtful; see the notes after them.", "values": {"gap_slope_with_pressure_meV_per_GPa": -52.8, "gap_slope_with_log_volume_eV": 0.81, "least_direct_gap_slope_with_log_volume_eV": 0.79, "hydrostatic_bulk_modulus_GPa": 15.3}, "structure": {"cell": {"a": 9.514, "b": 10.536, "c": 11.236, "alpha": 83.9, "beta": 74.32, "gamma": 87}, "sites": [["Na", "1a", 0, 0, 0], ["Tc", "2i", 0.2513, 0.1178, 0.2799], ["Tc", "2i", 0.2654, 0.2984, 0.428], ["Tc", "2i", 0.3257, 0.2524, 0.1206], ["Tc", "2i", 0.3426, 0.4312, 0.266], ["Tc", "2i", 0.4304, 0.7268, 0.8091], ["Tc", "2i", 0.4925, 0.1412, 0.3532], ["Br", "1e", 0.5, 0.5, 0], ["Br", "2i", 0.0311, 0.2179, 0.412], ["Br", "2i", 0.0927, 0.957, 0.2332], ["Br", "2i", 0.1281, 0.4154, 0.6036], ["Br", "2i", 0.1391, 0.4287, 0.1645], ["Br", "2i", 0.1578, 0.7444, 0.8848], ["Br", "2i", 0.23, 0.2066, 0.9405], ["Br", "2i", 0.2685, 0.6525, 0.3149], ["Br", "2i", 0.2901, 0.9744, 0.5916], ["Br", "2i", 0.4056, 0.5261, 0.7206], ["Br", "2i", 0.435, 0.8447, 0.9862], ["Br", "2i", 0.4463, 0.9505, 0.26], ["Br", "2i", 0.4714, 0.2788, 0.524]], "relaxed_in": "r²SCAN+rVV10", "starting_structure": "a measured one from the Crystallography Open Database"}, "ground_state": {"method": "r²SCAN+rVV10", "program": "dft", "energy_above_hull_meV_per_atom": 0, "band_gap_eV": 1.2, "magnetic_order": "none"}, "notes_on_the_results": {"notes": ["With 2% less and more volume (steps of 0.02 in ln V), and the shape and atoms relaxed, the pressure changes by +0.33 and −0.28 GPa, which is a bulk modulus of 15.3 GPa. Each 1% of volume changes a by 0.33%, b by 0.25% and c by 0.38%, and the angles too.", "The r²SCAN+rVV10 gap changes by −16 meV when squeezed and by +16 meV when stretched, so dE/d ln V is 0.81 eV and dE/dP is −52.8 meV per GPa.", "The gap stays direct, so the least direct gap has nearly the same slope.", "A slope of under 1 eV in the volume is within the method's error, so even its sign is unsure."]}, "run_times": {"this_property": ["r²SCAN+rVV10 relaxation in a fixed cell, 9 runs (38 atoms, 36 k-points): from 30 s (1 step) to 3.7 min (7 steps) on 16 vCPUs, summing to 16 min.", "r²SCAN+rVV10 single point with band energies, 3 runs (38 atoms, 12 k-points): from 63 s (bands at 42 k-points) to 96 s (bands at 72 k-points) on 16 vCPUs, summing to 3.9 min.", "Together these used 5.3 vCPU-hours."]}}